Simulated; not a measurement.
{"formula": "MgGa5", "space_group": "Cmmm", "property": "Bader charges", "method": {"name": "r²SCAN, with Bader's analysis of the density", "program": "our DFT code", "known_error": "In our tests on over 100 crystals, our DFT code's and VASP's mean charges of an element differed by 0.01 e in the median, and by about 0.3 e at most, in perchlorates, where our DFT code's match a calculation with all the electrons."}, "notes": ["Sites are numbered by element in the order of the structure's list, and are given only where an element's atoms differ by 0.05 e or more.", "A Bader charge is not an oxidation state: in a salt it's usually smaller, and in an alloy it also counts how the atoms share the space.", "Our own script averages the atoms' charges, and gives any maximum of the density on a bond between two like atoms of a non-metal or metalloid to those atoms.", "Electrons between the atoms, as in an electride, count as an atom's unless the density has a maximum there."], "structure": {"cell": {"a": 4.215, "b": 12.451, "c": 4.088}, "sites": [["Mg", "2a", 0, 0, 0], ["Ga", "2c", 0.5, 0, 0.5], ["Ga", "4i", 0, 0.3326, 0], ["Ga", "4j", 0, 0.1705, 0.5]], "relaxed_in": "r²SCAN", "starting_structure": "a calculated one from the Alexandria database"}, "values": {"mean_charges_e": {"Mg": 1.56, "Ga": -0.31}, "charges_of_unlike_sites_e": {"Ga1": -0.5, "Ga2": -0.24, "Ga3": -0.28}, "mean_basin_volumes_Å3": {"Mg": 6.5, "Ga": 20.2}}, "ground_state": {"method": "r²SCAN", "program": "our DFT code", "energy_above_hull_meV_per_atom": 109, "magnetic_order": "none"}, "run_times": {"this_property": ["Our DFT code, r²SCAN single point with Bader charges (6 atoms, 768 k-points): 18 s on 4 vCPUs (AMD EPYC)."]}}